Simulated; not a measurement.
{"formula": "VO", "space_group": "Pmmn", "property": "the band gap in the modified Becke–Johnson potential, a semilocal stand-in for a hybrid", "method": {"name": "the mBJ potential, starting from the crystal as relaxed in r²SCAN+U (U = 1 eV on V)", "program": "VASP 6.6.1", "run_in": "mBJ", "in_general": "Tran and Blaha's potential (2009) is made for gaps. It is self-consistent on the ground state's structure and magnetic order, without spin–orbit coupling. In our tests against measured gaps, it erred by 0.2 eV without bias for 29 common s–p semiconductors, where r²SCAN was 0.55 too low. mBJ averaged 0.7 too low for wide-gap insulators, 0.4 for empty d shells and 1.3 for copper(I). Open d shells can be far off. VASP gives the potential and its levels, and our own scripts find the band edges.", "caveats": ["The authors of mBJ fitted its two parameters to the measured band gaps of 23 solids, and this crystal may have been among them.", "Real VO has many of both its V and its O sites empty. This is the ideal structure, with none empty."]}, "structure": {"origin_choice": 2, "cell": {"a": 3.149, "b": 4.299, "c": 2.958}, "sites": [["V", "2a", 0.25, 0.25, 0.2146], ["O", "2b", 0.25, 0.75, 0.2819]], "relaxed_in": "r²SCAN+U (U = 1 eV on V)", "starting_structure": "a calculated one from the Materials Project"}, "values": {"band_gap_in_mBJ_in_eV": 2.56, "excess_of_the_least_direct_gap_over_the_band_gap_in_mBJ_in_eV": 0.12}, "notes_on_the_results": {"notes": ["Band gap in mBJ, by VASP, on the structure and in the magnetic order that r²SCAN+U gave: 2.56 eV, indirect. The least direct gap is 2.68 eV. That is in the zone of the magnetic cell, which is twice as large as the crystal's primitive cell and folds its bands.", "The potential's strength c, which follows from the cell's mean of |∇ρ|/ρ, is 1.38. Becke and Johnson's own potential has c = 1.", "Band gap in r²SCAN+U itself, by our DFT code in the ground state: 2.28 eV, indirect.", "Moments within atomic spheres in mBJ: V 2.24 μB (r²SCAN+U has 2.17)."]}, "run_times": {"this_calculation": ["VASP, mBJ ground state and band-edge search, including its r²SCAN start (8 atoms, 120 k-points, spin-polarised): 4.5 min on 16 vCPUs (AMD EPYC)."]}}